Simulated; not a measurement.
{"formula": "La2Pt2SbP", "space_group": "P3m1", "property": "band gap", "method": {"name": "HSE06, without phonons or spin–orbit coupling, but for the values that name the coupling", "program": "dft", "known_error": "In our tests HSE06 closed several narrow gaps, of up to 0.3 eV, and an optical one of 0.75 eV. A zero can also be false where the real crystal has a lower symmetry."}, "structure": {"cell": {"a": 4.413, "c": 8.375}, "sites": [["La", "1a", 0, 0, 0], ["La", "1a", 0, 0, 0.4688], ["Pt", "1b", "1/3", "2/3", 0.23], ["Pt", "1c", "2/3", "1/3", 0.7107], ["Sb", "1b", "1/3", "2/3", 0.7447], ["P", "1c", "2/3", "1/3", 0.2297]], "relaxed_in": "r²SCAN", "starting_structure": "a calculated one from the Open Quantum Materials Database"}, "values": {"band_gap_eV": 0.0, "band_gap_with_spin_orbit_eV": 0.0}, "ground_state": {"method": "r²SCAN", "program": "dft", "energy_above_hull_meV_per_atom": 57, "band_gap_eV": 0.0, "band_gap_with_spin_orbit_eV": 0.0, "magnetic_order": "none"}, "notes_on_the_results": {"notes": ["When HSE06 is made self-consistent with spin–orbit coupling, there is still no gap."]}, "run_times": {"this_property": ["HSE06 single point with band energies (6 atoms, 144 k-points, bands at 1 k-point): 25 s on 16 vCPUs (AMD EPYC).", "r²SCAN+SOC single point with band energies (6 atoms, 243 k-points, with a search for the band edges over many further k-points): 16 s on 16 vCPUs (AMD EPYC).", "HSE06+SOC single point (6 atoms, 144 k-points): 2.7 min on 16 vCPUs (AMD EPYC).", "Together these used 54 vCPU-minutes."]}}